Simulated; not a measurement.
{"formula": "BaCuScTe2Se", "space_group": "Cmcm", "property": "point defect", "of": {"defect": "N on Se's site"}, "method": {"name": "HSE06 supercell at one k-point, with the atoms held where r²SCAN+rVV10 left them after a search in PBEsol, and corrected for its size", "program": "VASP 6.6.1, with our DFT code for the band gap and the permittivities, and pydefect 0.10.1 for the correction"}, "notes": ["Charges from +1 to −1 were calculated, in a supercell of 48 atoms whose images lie 9.6 Å apart. There, at one mean-value k-point, away from Γ, VASP relaxed eight defect structures with PBEsol, and then, with r²SCAN+rVV10, the best at each charge that the defect held. A relaxation stops, often at its first step in the second functional, once it is predicted to gain under 4 meV more in the first or 8 meV in the second, and that gain is counted. One that runs out of steps may have up to 50 meV left. The size correction (after Kumagai and Oba) uses a static permittivity of 15 to 25 by axis.", "Only the nearest neighbours are listed, so longer bonds may be left out.", "A shallow level's depth isn't the hybrid's own, since the model takes its mass and permittivity from the study in r²SCAN.", "The remaining notes are on the crystal's structure and ground state.", "r²SCAN+rVV10 puts Cu's and Ag's filled d levels too high, so such a compound's gap is typically 0.6 to 1.1 eV too narrow, and can close.", "With spin–orbit coupling a gap in r²SCAN+rVV10 is usually too narrow, so it needn't be nearer the real one than the gap without."], "caution": "Some of these results are doubtful; see the notes after them.", "values": {"host_band_gap_eV": 1.01, "stable_charges": [0, -1], "transition_levels": [{"charges": "0/-1", "above_valence_band_eV": 0.01, "below_conduction_band_eV": 1.0, "kind": "shallow acceptor"}]}, "structure": {"cell": {"a": 4.225, "b": 14.522, "c": 10.556}, "sites": [["Ba", "4c", 0, 0.2656, 0.25], ["Cu", "4c", 0, 0.5277, 0.25], ["Sc", "4a", 0, 0, 0], ["Te", "8f", 0, 0.3652, 0.5535], ["Se", "4c", 0, 0.9393, 0.25]], "relaxed_in": "r²SCAN+rVV10", "starting_structure": "a calculated one from the Open Quantum Materials Database"}, "ground_state": {"method": "r²SCAN+rVV10", "program": "our DFT code", "energy_above_hull_meV_per_atom": 4, "magnetic_order": "none"}, "notes_on_the_results": {"notes": ["VASP then ran HSE06 on two of the defect's structures and on the perfect cell, with the atoms held. Those are the states that were stable in r²SCAN or might become so, and the hybrid hasn't tested any other charge. The valence-band top is the perfect cell's highest level, moved by r²SCAN's step from its k-point to the true top, and the gap of 1.0 eV is HSE06's by our DFT code. These values leave out spin–orbit coupling, which narrows the ground state's gap by 0.14 eV.", "As the Fermi level rises through the gap, the defect's charge goes from 0 to −1. (0/−1) is shallow: no deeper state of its hole was found, and a hydrogen-like model with a calculated band mass of 0.4 free-electron masses binds it by roughly 0.015 eV. No positive state was found to be stable in the gap.", "Counting from the valence-band top, the study from r²SCAN+rVV10's energies, in the same gap, has (0/−1) shallow, about 0.015 eV from the valence-band top by a hydrogen-like model.", "At a charge of −1, it has 2 Sc at 2.06 Å, 2 Cu at 2.11 Å and 2 Ba at 3.36 to 3.41 Å, where Se had 2 Cu at 2.47 Å, 2 Sc at 2.78 Å and 2 Ba at 3.29 Å.", "In HSE06 some of the charge is in a band at a charge of 0, so that state is left out.", "These further numbers aren't settled. A state at a charge of 0 isn't counted, since some of the charge is in a band. If it is counted, then by HSE06's own states, at 0 and −1, (0/−1) lies 0.19 eV inside the valence band. The energy of so spread a hole depends on the cell. At its one k-point, the perfect crystal's highest filled level lies 0.31 eV below the valence-band top, and the hole gains up to 0.10 eV by exchange with itself."], "on_the_method": {"known_error": "Only two deep acceptors' levels were checked, which were 0.06 and 0.13 eV deeper than measured."}}, "run_times": {"this_property": ["Our DFT code, r²SCAN single point, 2 runs (12 atoms): 16 s (48 k-points) and 30 s (144 k-points) on 4 vCPUs (AMD EPYC).", "Our DFT code, r²SCAN single point with band energies (12 atoms, 96 k-points, bands at 99 k-points): 16 s on 16 vCPUs (AMD EPYC).", "Our DFT code, r²SCAN single point with band energies (12 atoms, 96 k-points, bands at 8 k-points): 22 s on 4 vCPUs (AMD EPYC).", "Our DFT code, HSE06 single point with band energies (12 atoms, 81 k-points, bands at 1 k-point): 3.4 min on 16 vCPUs (AMD EPYC).", "Our DFT code, HSE06 single point (12 atoms, 81 k-points): 3.7 min on 16 vCPUs (AMD EPYC).", "Our DFT code, r²SCAN single point with band energies (12 atoms, 81 k-points, bands at 4 k-points): 14 s on 4 vCPUs (Intel Xeon).", "Our DFT code, r²SCAN DFPT Γ-point phonons, permittivity and Born charges with their ground state (12 atoms, 96 k-points, 324-point k-mesh for the density and further k-points of its own for the field's response): 3.1 min on 16 vCPUs (AMD EPYC).", "pydefect, finite-size charge corrections, 8 runs: 2 to 4 s each on 4 vCPUs (AMD EPYC), summing to 21 s.", "Its runs, timed or not, include those on the perfect crystal, and the semilocal search for the defect's structures."]}}